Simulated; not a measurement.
{"formula": "Ag4AuGa4", "space_group": "I4/mmm", "property": "orbital make-up of the electronic states", "method": {"name": "r²SCAN, with Löwdin's projections of the states", "program": "our DFT code", "known_error": "In our tests on 61 crystals, our DFT code and VASP agreed within 0.05 eV on a centre and 1 point on a share nine times in ten, but another choice of orbitals often changes a share by 10 to 60% of itself, and typically moves a centre by 0.1 eV, or by 0.3 for an early metal's d and 0.7 for a metal's p."}, "notes": ["Our DFT code projects the states on free atoms' orbitals, made orthogonal by Löwdin's method, and our own script averages over energy, so counts and shares are approximate.", "A shell's centre is the mean energy of the middle 80% of its filled states, over all its element's atoms, and its marks are the means around their 10% and 90% points. Its count includes its share of the bonds, so a formally empty shell has one too.", "Energies are from the Fermi level, and states are counted down to −12 eV, or −17 for Ga 4s and Ga 4p. A shell may have gaps between its marks, so its centre is a mean and needn't be a level. Weight in a distant band can pull a mark far out, and the centre too.", "Densities of states are of both spins, and are converged to about 5%, except beside narrow peaks and in dips. Those at the Fermi level are averaged over about 0.1 eV, so beside a steep edge they take in its tail.", "The rest of the states lies in shells that aren't named, such as most elements' outer s, or in no orbital, as between the atoms. Most metals' empty p shells aren't projected on, so their neighbours' counts and shares take in part of that weight.", "These states are calculated without spin–orbit coupling, which would split Au 5d."], "values": {"filled_shells": {"Ag 4d": {"electrons_per_atom": 9.8, "centre_eV": -5.26, "lower_mark_eV": -6.5, "upper_mark_eV": -3.8}, "Au 5d": {"electrons_per_atom": 9.7, "centre_eV": -4.79, "lower_mark_eV": -6.5, "upper_mark_eV": -3.3}, "Ga 4s": {"electrons_per_atom": 1.3, "centre_eV": -5.98, "lower_mark_eV": -10.0, "upper_mark_eV": -1.1}, "Ga 4p": {"electrons_per_atom": 2.2, "centre_eV": -4.08, "lower_mark_eV": -8.4, "upper_mark_eV": -0.7}}, "states_at_the_fermi_level_per_eV_per_atom": 0.31, "mean_states_per_eV_per_atom_in_ranges_from_the_fermi_level": {"−1.5 to 0 eV": 0.3, "−0.3 to 0 eV": 0.3, "0 to 0.3 eV": 0.3, "0 to 1.5 eV": 0.3}, "shares_at_the_fermi_level_percent": {"Ga 4p": 47, "Ga 4s": 22, "Ag 4d": 9, "Au 5d": 3, "the rest": 19}, "states_at_the_fermi_level_per_eV_per_atom_of_its_element": {"Ag 4d": 0.062, "Au 5d": 0.091, "Ga 4s": 0.15, "Ga 4p": 0.33}}, "structure": {"cell": {"a": 8.687, "c": 4.066}, "sites": [["Ag", "8h", 0.3314, 0.3314, 0], ["Au", "2a", 0, 0, 0], ["Ga", "8i", 0.3332, 0, 0]], "relaxed_in": "r²SCAN", "starting_structure": "a calculated one from the Alexandria database"}, "ground_state": {"method": "r²SCAN", "program": "our DFT code", "energy_above_hull_meV_per_atom": 106, "magnetic_order": "none"}, "notes_on_the_results": {"notes": ["Within 1.5 eV of the Fermi level the density of states, per eV and atom and averaged over about 0.1 eV, is highest (0.35) at −1.35 eV. Within 1.5 eV of the Fermi level it is lowest (0.24) at +0.55 eV."]}, "run_times": {"this_property": ["Our DFT code, r²SCAN single point with density of states (9 atoms, 10×10×10 k-mesh, 18×18×18 k-mesh for the density of states): 60 s on 16 vCPUs (Intel Xeon)."]}}